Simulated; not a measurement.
{"formula": "PS2", "space_group": "P2_1", "property": "refractive index and optical absorption", "method": {"name": "r²SCAN+rVV10 by independent particles, moved to HSE06's gap, without excitons, local fields, phonons or spin–orbit coupling", "program": "dft", "known_error": "In our tests on 54 crystals with direct gaps over 1.2 eV, it missed the refractive index measured below the gap by 3% on average, while Abbe numbers were about a quarter too high, and absorption near the edge was often only half the measured."}, "notes": ["Local fields would lower the index and the absorption most for light polarised perpendicular to its chains.", "The onsets share the error of HSE06's gap. In our tests on 150 semiconductors to which it gave 1 to 4 eV, HSE06 missed the measured gap by 0.3 eV on average, and was up to about 1 eV too narrow in ionic ones.", "The remaining notes are on the crystal's structure and ground state.", "The gap in r²SCAN+rVV10 is typically 20 to 30% too narrow, by our tests."], "caution": "The crystal's structure or ground state is in some doubt; see the notes after the results.", "values": {"refractive_index_at_long_wavelengths": 2.57, "electronic_permittivity": 6.62, "refractive_index_at_589_nm": 2.78, "refractive_index_at_589_nm_by_polarisation": {"at 5° from a": 2.73, "along b": 2.77, "nearly perpendicular to the ab plane": 2.85}, "birefringence_at_long_wavelengths": 0.105, "birefringence_at_589_nm": 0.12, "abbe_number": null, "onset_of_direct_absorption_at_1_per_μm_eV": 2.46, "onset_above_band_gap_eV": 0.09, "onset_of_direct_absorption_at_10_per_μm_eV": 3.05, "direct_absorption_at_589_nm_per_μm": 0, "efficiency_of_an_ideal_solar_cell_0.5_μm_thick_by_direct_absorption_percent": 12.7}, "structure": {"cell": {"a": 7.244, "b": 9.96, "c": 7.692, "beta": 105.82}, "sites": [["P", "2a", 0.0923, 0, 0.3913], ["P", "2a", 0.0988, 0.5075, 0.1472], ["P", "2a", 0.2035, 0.2933, 0.9139], ["P", "2a", 0.3877, 0.309, 0.4614], ["S", "2a", -0.0089, 0.7993, 0.352], ["S", "2a", 0.0223, 0.3011, 0.0986], ["S", "2a", 0.2625, 0.9768, 0.6641], ["S", "2a", 0.2815, 0.4998, 0.9665], ["S", "2a", 0.2848, 0.509, 0.4173], ["S", "2a", 0.2951, 0.0108, 0.2334], ["S", "2a", 0.4069, 0.7947, 0.6918], ["S", "2a", 0.4451, 0.831, 0.2643]], "relaxed_in": "r²SCAN+rVV10", "starting_structure": "a guess, made by putting other elements into another crystal's structure, and relaxing or resizing it with learned potentials"}, "ground_state": {"method": "r²SCAN+rVV10", "program": "dft", "energy_above_hull_meV_per_atom": 98, "magnetic_order": "none"}, "notes_on_the_results": {"notes": ["Every transition is moved up by 0.70 eV, which makes the least direct gap 2.38 eV, as in HSE06. That is also its band gap, to within 0.02 eV.", "The transition across r²SCAN+rVV10's least direct gap, at Γ, is weak: its Kane energy 2|p|²/m is 0.38 eV, as a mean over polarisations. The first transition at that point whose mean Kane energy is 1 eV or more lies 1.46 eV higher.", "Some polarisation reaches 1 per μm at 2.38 eV, and at 2.80 eV all of them do, a spread of 0.43 eV. The first polarisation lies along b and the last at 32° from c, 90° apart.", "Up to 9 eV, the mean ε₂, smoothed by 0.1 eV, has a peak of 8.4 at 4.7 eV.", "The mean index rises by 0.2446 from 656 to 486 nm, for an Abbe number of 7.3, which doesn't count, since the crystal absorbs at or near those wavelengths.", "Sunlight (AM1.5G) offers 7.9 mA/cm² above the band gap of 2.37 eV, of which a film 500 nm thick on a mirror, with no reflection at its front, absorbs 6.7. With only the radiative loss of a perfect absorber with that gap, a film's efficiency would be 12.7%.", "The remaining notes are on the crystal's structure and ground state.", "Learned potentials relaxed some other structures of this formula and put them higher, and DFT didn't calculate them, so one may still be lower."]}, "run_times": {"this_property": ["HSE06 single point with band energies (24 atoms, 20 k-points, bands at 7 k-points): 16 s on 32 vCPUs (AMD EPYC).", "r²SCAN+rVV10 single point with independent-particle optics (24 atoms, 36 k-points, 18-point k-mesh for the optics, 168 bands, k·p interpolation between the k-points): 77 s on 16 vCPUs (Intel Xeon).", "r²SCAN+rVV10 single point with independent-particle optics (24 atoms, 36 k-points, 1 k-point for the optics, 40 empty bands): 32 s on 16 vCPUs (Intel Xeon).", "Together these used 38 vCPU-minutes."]}}